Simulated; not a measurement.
{"material": "amorphous SiO₂/largely crystalline HfO₂ with an oxide layer of 50% Be and 50% Ho, at 10.9×10¹⁴ cations/cm²", "family": "thinner and thicker dipole layers between amorphous silica and largely crystalline hafnia", "design": {"dopant": "Ho", "codopant": "Be", "share": 50, "cations": 12}, "added_cations_1e14_per_cm2": {"Be": 5.44, "Ho": 5.44}, "method": "Learned potentials made this structure. NEP89 quenched the two films, and PET-MAD relaxed them, and then, with every mass set to 25 u, melted the middle of the stack at 5000 K, held it at 3200 K for 4.5 ps, cooled it to 1400 K in 9 ps and then to 100 K, and relaxed it. r²SCAN in our DFT code at 500 eV (PAW, Γ point, dipole correction) then relaxed it for up to 12 steps, towards 0.12 eV/Å. Atoms tagged 0 stayed where the potentials put them, and those tagged 2 moved as one body. The undoped stacks' and crystalline oxides' values were calculated beforehand in our DFT code, with the same PAW files. A threshold shift is the vacuum step of a blank, which is the same stack with a layer of HfO₂, less this stack's. The learned potential is poor for open 4f shells, so it melted Y in place of Ho, and only the DFT relaxation tells the two apart. There Ho is trivalent, with its 4f electrons held in the core, so their levels are left out of the gap. The blank's layer has as many cations as this one. What HSE06 adds to the blank is taken from a blank with eight. No cell was tested for whether bonds still join the silica to the hafnia.", "check_against_measurements": "At this dose the method failed its check. With La, Al and Y, mean shifts from the blank were 0.37 V off, where predicting no shift gives 0.29, though the three came out in the measured order. From the stack with no layer, which wasn't the check's zero, they were 0.20 V off. The measured values were interpolated or scaled from other doses, and the other elements and quantities are unchecked at this one. No measured shift was compared for Be. No measured shift was compared for Ho.", "limits": "There is no silicon channel, gate metal or fixed charge, and the layer was put at the interface by hand. The potentials have no explicit long-range electrostatics. PET-MAD's energies favour large dipoles more than r²SCAN's do, so it probably exaggerates differences between layers. The slab's free faces can set its gap. The melt's height is fixed by an assumed volume for each oxide, which the added thickness mostly repeats.", "note": "This is one small glass. Its step scatters from glass to glass by 0.6 to 1.2 V, depending on the layer, so only the mean of many is a prediction. A state's shares are as our DFT code divides it among the atoms, and another division would give other shares.", "caution": "Some of these results are doubtful; see the notes after them.", "zero_of_the_shifts": "The blank only adds HfO₂ to HfO₂, which should shift nothing, yet its vacuum step lies 0.41 ± 0.05 V from that of the stack with no layer, for an unknown cause. So the zero of these shifts is unsure by about that much, and those from the blank were mostly more negative than the measured ones. This layer's mean shift is negative from the blank and positive from the stack with no layer, so the calculation doesn't show which way it moves a threshold.", "threshold_shift_of_all_cells_V": {"mean": -0.375, "standard_error": 0.075, "cells": 128, "mean_from_the_stack_with_no_layer": 0.035}, "r2SCAN": {"vacuum_step_hafnia_less_silica_eV": -3.435, "slab_gap_eV": 3.032, "highest_filled_state_shares": {"O": 0.94, "Si": 0.03, "Hf": 0.0, "Be": 0.02, "Ho": 0.0}, "lowest_empty_state_shares": {"O": 0.42, "Si": 0.0, "Hf": 0.58, "Be": 0.0, "Ho": 0.01}, "threshold_shift_V": 1.458, "largest_force_left_eV_per_angstrom": 0.173, "dopants": {"Be": {"effective_coordination_number": 3.0, "oxygen_bond_angstrom": 1.559, "share_of_its_oxygens_on_Si": 0.56, "share_of_its_oxygens_on_Hf": 0.12}, "Ho": {"effective_coordination_number": 5.0, "oxygen_bond_angstrom": 2.225, "share_of_its_oxygens_on_Si": 0.43, "share_of_its_oxygens_on_Hf": 0.39}}, "Si_O_Si_bridges": 41, "oxygens_on_one_Si": 14, "O_O_bonds": 0}, "structure_from_the_learned_potentials": {"cell_angstrom": [10.5, 10.5, 29.0], "elements": "O O Si O Si O O O O O Si Si O O O O O O O Si O O Si O O O O O Si O O O O Si O Si O Si O O Si O O O Si O O O Si O Si Si Si Si Si O O O O O O O O O Si Si Si Si O Si O Si Hf O O O Hf Hf O O O O O O Hf Hf O O O O O O O O O O O O O O O Hf Hf O O Hf Hf O O Hf Hf O O O Hf O O Hf Hf Hf O Hf O O O O O Hf O O Hf Hf O Hf O O O O Hf Hf O O Hf Hf O Be Ho O O O O Ho Be Be Be Ho O O Ho O Be Ho O O O O O Be O O Ho", "tags": "000100110111100000111011001101010000010101100100101111111100111110000000112212212121222121111221222222112111122221221122112121122211211112121112111111111111111111111111111", "positions_angstrom": [[3.497, 2.172, 6.14], [4.709, 10.22, 8.467], [0.591, 2.062, 8.502], [7.312, 9.647, 12.154], [2.102, 1.363, 6.15], [1.678, 7.81, 5.042], [0.724, 2.187, 10.078], [3.584, 1.386, 10.464], [9.574, 1.588, 8.158], [7.635, 2.534, 9.571], [5.706, 4.823, 9.696], [9.94, 5.442, 11.757], [5.395, 3.411, 10.596], [1.025, 2.388, 5.484], [9.637, 4.157, 6.233], [4.038, 8.484, 5.694], [7.383, 0.137, 8.109], [5.687, 0.768, 6.3], [4.732, 7.841, 10.78], [3.972, 2.743, 11.32], [9.888, 6.113, 10.281], [10.448, 8.305, 8.775], [4.771, 0.986, 9.47], [6.661, 5.644, 10.712], [1.365, 6.654, 7.422], [8.922, 6.267, 7.853], [8.228, 8.094, 9.985], [2.325, 7.604, 9.673], [2.509, 8.99, 5.8], [9.774, 8.996, 11.989], [2.26, 10.498, 5.275], [4.263, 2.483, 12.855], [4.19, 7.248, 8.07], [8.236, 1.189, 8.977], [9.948, 6.637, 5.507], [6.011, 10.142, 7.441], [7.526, 5.428, 5.813], [3.898, 7.107, 9.66], [5.747, 3.474, 6.214], [9.978, 10.162, 18.368], [4.978, 2.168, 6.754], [2.824, 4.94, 18.28], [8.548, 4.704, 12.149], [4.911, 2.234, 8.397], [9.001, 5.64, 6.361], [6.056, 4.4, 13.049], [5.216, 6.1, 6.174], [1.629, 1.094, 7.698], [1.289, 2.944, 11.393], [0.963, 3.523, 7.862], [3.637, 7.015, 15.397], [9.331, 7.158, 9.176], [8.532, 9.337, 11.013], [2.706, 9.424, 13.799], [7.076, 5.358, 12.243], [4.242, 5.486, 9.709], [2.715, 3.686, 11.051], [1.421, 1.848, 12.515], [6.573, 4.87, 8.267], [2.074, 9.091, 7.352], [7.156, 6.627, 13.228], [6.01, 0.849, 10.511], [1.865, 0.14, 14.462], [9.068, 1.333, 13.981], [0.098, 8.154, 13.097], [6.244, 4.941, 6.66], [4.938, 7.596, 6.702], [1.471, 7.997, 8.348], [6.199, 8.6, 6.974], [1.042, 6.544, 5.823], [1.518, 5.007, 5.54], [0.704, 3.779, 6.259], [9.841, 8.866, 19.804], [4.603, 2.527, 20.122], [6.359, 6.46, 22.143], [9.859, 3.937, 21.953], [6.377, 3.721, 19.786], [8.108, 5.344, 22.435], [8.104, 9.223, 23.889], [9.92, 4.974, 18.206], [6.358, 3.935, 21.951], [8.146, 5.086, 20.181], [2.858, 6.459, 22.144], [2.565, 5.926, 15.886], [4.608, 5.345, 22.435], [1.107, 0.097, 22.421], [8.111, 6.784, 23.955], [6.272, 2.275, 18.235], [9.857, 1.216, 22.135], [8.293, 0.678, 16.481], [7.93, 7.802, 19.536], [9.763, 2.282, 18.211], [4.544, 5.08, 20.247], [4.606, 9.224, 23.893], [4.608, 6.784, 23.958], [1.068, 7.755, 20.142], [6.355, 9.188, 21.939], [4.606, 3.97, 23.904], [9.858, 6.462, 22.133], [4.606, 1.529, 23.95], [9.858, 9.19, 21.937], [6.359, 7.934, 23.526], [8.27, 6.246, 18.288], [2.839, 10.279, 18.305], [2.858, 9.185, 21.939], [1.105, 6.305, 18.694], [9.778, 3.641, 19.803], [10.046, 7.497, 18.112], [1.323, 2.846, 14.987], [1.107, 5.345, 22.434], [9.858, 7.932, 23.52], [1.109, 3.971, 23.906], [1.107, 1.528, 23.952], [2.98, 2.332, 18.114], [2.858, 7.934, 23.526], [2.857, 1.211, 22.134], [7.483, 6.811, 16.548], [4.604, 1.11, 18.68], [9.858, 2.678, 23.533], [6.358, 2.677, 23.531], [8.051, 2.55, 20.002], [1.08, 1.082, 18.581], [8.107, 3.97, 23.907], [0.843, 0.914, 16.647], [2.856, 3.935, 21.95], [8.111, 10.286, 20.229], [4.782, 7.804, 19.695], [4.606, 0.095, 22.419], [1.103, 6.783, 23.955], [6.357, 1.212, 22.137], [8.034, 1.024, 18.401], [2.867, 3.635, 19.861], [8.107, 1.528, 23.954], [2.811, 8.937, 19.812], [1.151, 10.283, 20.283], [6.303, 5.227, 18.318], [4.561, 10.314, 20.297], [1.106, 9.223, 23.892], [4.449, 6.256, 18.483], [8.108, 0.098, 22.42], [6.444, 8.814, 14.987], [1.106, 2.585, 19.99], [6.369, 9.066, 19.886], [2.858, 2.677, 23.529], [4.891, 7.103, 16.587], [1.576, 1.654, 13.971], [0.98, 9.412, 16.202], [2.862, 8.492, 15.275], [4.482, 6.692, 14.097], [10.311, 6.584, 12.861], [2.706, 7.508, 18.288], [6.608, 5.126, 15.077], [8.084, 2.455, 13.533], [6.738, 2.405, 10.802], [6.789, 0.598, 11.813], [9.733, 2.367, 15.731], [10.092, 8.69, 14.594], [4.821, 3.77, 15.216], [2.87, 3.761, 16.092], [8.049, 3.547, 14.798], [5.008, 3.456, 13.694], [5.522, 8.15, 12.765], [0.439, 4.226, 11.836], [6.22, 10.235, 18.3], [8.732, 0.225, 10.25], [1.678, 8.469, 12.96], [1.115, 5.076, 20.289], [6.325, 7.796, 16.057], [4.098, 9.697, 13.165], [7.186, 1.989, 12.316], [8.198, 9.96, 14.58]]}, "structure_after_r2SCAN": {"cell_angstrom": [10.5, 10.5, 29.0], "elements": "O O Si O Si O O O O O Si Si O O O O O O O Si O O Si O O O O O Si O O O O Si O Si O Si O O Si O O O Si O O O Si O Si Si Si Si Si O O O O O O O O O Si Si Si Si O Si O Si Hf O O O Hf Hf O O O O O O Hf Hf O O O O O O O O O O O O O O O Hf Hf O O Hf Hf O O Hf Hf O O O Hf O O Hf Hf Hf O Hf O O O O O Hf O O Hf Hf O Hf O O O O Hf Hf O O Hf Hf O Be Ho O O O O Ho Be Be Be Ho O O Ho O Be Ho O O O O O Be O O Ho", "tags": "000100110111100000111011001101010000010101100100101111111100111110000000112212212121222121111221222222112111122221221122112121122211211112121112111111111111111111111111111", "positions_angstrom": [[3.497, 2.172, 6.14], [4.709, 10.22, 8.467], [0.591, 2.062, 8.502], [7.269, 9.685, 12.109], [2.102, 1.363, 6.15], [1.678, 7.81, 5.042], [0.706, 2.198, 10.088], [3.535, 1.39, 10.413], [9.574, 1.588, 8.158], [7.632, 2.532, 9.565], [5.689, 4.831, 9.666], [9.996, 5.461, 11.732], [5.371, 3.415, 10.554], [1.025, 2.388, 5.484], [9.637, 4.157, 6.233], [4.038, 8.484, 5.694], [7.383, 0.137, 8.109], [5.687, 0.768, 6.3], [4.741, 7.818, 10.781], [3.958, 2.735, 11.261], [9.949, 6.113, 10.258], [10.448, 8.305, 8.775], [4.738, 0.986, 9.443], [6.681, 5.651, 10.647], [1.365, 6.654, 7.422], [8.922, 6.267, 7.853], [8.249, 8.069, 10.02], [2.325, 7.612, 9.679], [2.509, 8.99, 5.8], [9.648, 9.041, 12.114], [2.26, 10.498, 5.275], [4.275, 2.42, 12.781], [4.19, 7.248, 8.07], [8.236, 1.189, 8.977], [9.948, 6.637, 5.507], [6.011, 10.142, 7.441], [7.526, 5.428, 5.813], [3.889, 7.106, 9.649], [5.747, 3.474, 6.214], [9.136, 10.417, 18.388], [4.978, 2.168, 6.754], [2.084, 5.082, 18.141], [8.59, 4.741, 12.103], [4.911, 2.234, 8.397], [9.001, 5.64, 6.361], [6.013, 4.437, 12.924], [5.216, 6.1, 6.174], [1.629, 1.094, 7.698], [1.281, 2.938, 11.399], [0.963, 3.523, 7.862], [3.863, 7.214, 15.4], [9.348, 7.15, 9.162], [8.505, 9.349, 11.001], [2.77, 9.538, 13.612], [7.108, 5.366, 12.162], [4.224, 5.487, 9.71], [2.701, 3.689, 11.063], [1.41, 1.844, 12.535], [6.573, 4.87, 8.267], [2.074, 9.091, 7.352], [7.204, 6.633, 13.143], [5.965, 0.854, 10.494], [2.072, 0.225, 14.507], [9.056, 1.37, 13.863], [0.15, 8.203, 13.061], [6.244, 4.941, 6.66], [4.938, 7.596, 6.702], [1.471, 7.997, 8.348], [6.199, 8.6, 6.974], [1.042, 6.544, 5.823], [1.518, 5.007, 5.54], [0.704, 3.779, 6.259], [9.119, 8.974, 19.672], [3.958, 2.596, 20.0], [5.679, 6.496, 21.968], [9.179, 3.973, 21.779], [5.714, 3.817, 19.586], [7.429, 5.381, 22.261], [7.425, 9.26, 23.714], [9.296, 5.095, 18.093], [5.679, 3.972, 21.777], [7.47, 5.134, 20.044], [2.179, 6.496, 21.97], [3.073, 6.002, 16.123], [3.928, 5.382, 22.26], [0.427, 0.134, 22.246], [7.432, 6.821, 23.781], [5.556, 2.445, 18.02], [9.178, 1.253, 21.96], [7.81, 0.886, 16.246], [7.199, 7.882, 19.409], [9.27, 2.44, 17.948], [3.872, 5.16, 20.022], [3.926, 9.261, 23.718], [3.929, 6.82, 23.784], [0.46, 7.831, 20.039], [5.676, 9.224, 21.765], [3.927, 4.007, 23.73], [9.179, 6.499, 21.959], [3.927, 1.565, 23.775], [9.179, 9.227, 21.763], [5.68, 7.971, 23.351], [7.642, 6.323, 18.211], [2.228, 10.375, 18.1], [2.179, 9.222, 21.764], [0.424, 6.423, 18.603], [9.179, 3.7, 19.608], [9.337, 7.619, 18.115], [1.247, 2.835, 15.04], [0.428, 5.381, 22.259], [9.179, 7.969, 23.346], [0.429, 4.008, 23.731], [0.428, 1.565, 23.777], [2.442, 2.465, 17.905], [2.179, 7.97, 23.351], [2.178, 1.248, 21.959], [7.17, 6.774, 16.372], [3.987, 1.227, 18.531], [9.179, 2.715, 23.358], [5.678, 2.714, 23.357], [7.435, 2.638, 19.688], [0.367, 1.106, 18.388], [7.427, 4.007, 23.733], [0.202, 0.676, 16.464], [2.177, 3.972, 21.775], [7.37, 10.332, 20.14], [4.016, 7.902, 19.477], [3.927, 0.132, 22.245], [0.424, 6.82, 23.781], [5.678, 1.248, 21.962], [7.409, 1.129, 18.102], [2.222, 3.731, 19.673], [7.428, 1.565, 23.779], [2.162, 9.004, 19.621], [0.5, 10.341, 20.076], [5.64, 5.341, 18.135], [3.892, 10.387, 20.127], [0.427, 9.26, 23.717], [3.806, 6.364, 18.171], [7.428, 0.135, 22.245], [6.521, 8.937, 14.852], [0.497, 2.625, 19.802], [5.668, 9.158, 19.699], [2.178, 2.714, 23.355], [4.773, 7.706, 16.714], [1.563, 1.685, 13.992], [1.224, 9.399, 16.12], [2.874, 8.437, 14.974], [4.808, 6.737, 14.238], [10.45, 6.62, 12.812], [1.909, 7.72, 17.929], [6.494, 5.144, 14.931], [8.025, 2.468, 13.432], [6.701, 2.405, 10.754], [6.699, 0.624, 11.81], [9.539, 2.446, 15.601], [10.245, 8.664, 14.605], [4.728, 3.773, 15.074], [2.821, 3.784, 16.013], [7.955, 3.58, 14.639], [5.006, 3.425, 13.58], [5.634, 8.177, 12.674], [0.468, 4.23, 11.898], [5.624, 10.39, 18.138], [8.756, 0.218, 10.239], [1.658, 8.719, 12.75], [0.438, 5.123, 20.153], [6.237, 7.962, 15.927], [4.191, 9.73, 13.022], [7.128, 2.01, 12.266], [8.32, 9.978, 14.487]]}, "notes_on_the_results": {"known_limit": "Where our DFT code holds a lanthanide's 4f shell in the core, it uses pslibrary's PAW files with an added f projector. That projector was set by agreement with VASP, so a repeat in VASP isn't wholly independent. "}, "run_times": ["melt and quench of 2 cells with the learned potential PET-MAD, 64 runs (171 atoms): 2,297 to 5,352 s each on 4 vCPUs (AMD EPYC, Intel Xeon).", "r²SCAN relaxation in our DFT code, 128 runs (171 atoms): 134 to 730 s each on 16 vCPUs (AMD EPYC, Intel Xeon).", "HSE06 single point in our DFT code, 4 runs (171 atoms): 404 to 484 s each on 16 vCPUs (AMD EPYC)."]}